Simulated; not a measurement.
{"formula": "Ta8B11", "space_group": "Imm2", "property": "Bader charges", "method": {"name": "r²SCAN, with Bader's analysis of the density", "program": "our DFT code", "known_error": "In our tests on over 100 crystals, our DFT code's and VASP's mean charges of an element differed by 0.01 e in the median, and by about 0.3 e at most, in perchlorates, where our DFT code's match a calculation with all the electrons."}, "notes": ["Sites are numbered by element in the order of the structure's list, and are given only where an element's atoms differ by 0.05 e or more.", "A Bader charge is not an oxidation state: in a salt it's usually smaller, and in an alloy it also counts how the atoms share the space.", "Our own script averages the atoms' charges, and gives any maximum of the density on a bond between two like atoms of a non-metal or metalloid to those atoms.", "Electrons between the atoms, as in an electride, count as an atom's unless the density has a maximum there.", "The values leave out spin–orbit coupling."], "values": {"mean_charges_e": {"Ta": 1.32, "B": -0.96}, "charges_of_unlike_sites_e": {"Ta1": 1.18, "Ta2": 1.47, "Ta3": 1.14, "Ta4": 1.6, "Ta5": 1.47, "Ta6": 1.12, "B1": -0.88, "B2": -0.78, "B3": -1.08, "B4": -1.02, "B5": -1.06, "B6": -0.96, "B7": -0.86, "B8": -1.06}, "mean_basin_volumes_Å3": {"Ta": 12.3, "B": 8.9}}, "structure": {"cell": {"a": 3.257, "b": 6.245, "c": 19.359}, "sites": [["Ta", "2a", 0, 0, 0], ["Ta", "2a", 0, 0, 0.2704], ["Ta", "2b", 0, 0.5, 0.0003], ["Ta", "2b", 0, 0.5, 0.2729], ["Ta", "4d", 0, 0.2456, 0.1355], ["Ta", "4d", 0, 0.2489, 0.4064], ["B", "2a", 0, 0, 0.5898], ["B", "2a", 0, 0, 0.6816], ["B", "2a", 0, 0, 0.8692], ["B", "2b", 0, 0.5, 0.5884], ["B", "2b", 0, 0.5, 0.8666], ["B", "4d", 0, 0.25, 0.7264], ["B", "4d", 0, 0.2497, 0.8178], ["B", "4d", 0, 0.2521, 0.5392]], "relaxed_in": "r²SCAN", "starting_structure": "a calculated one from the Open Quantum Materials Database"}, "ground_state": {"method": "r²SCAN", "program": "our DFT code", "energy_above_hull_meV_per_atom": 18, "magnetic_order": "none"}, "run_times": {"this_property": ["Our DFT code, r²SCAN single point with Bader charges (19 atoms, 480 k-points): 32 s on 16 vCPUs (Intel Xeon)."]}}